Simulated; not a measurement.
{"formula": "SrLaCoO4", "space_group": "I4mm", "property": "surface energy and band edges", "of": {"face": "(1 1 0)", "termination": "half a plane of O, with SrLaCoO2 at 1.34 Å beneath it as cut"}, "method": {"name": "r²SCAN+U (U = 2.3 eV on Co) on a slab, with HSE06 for the band edges that are marked so", "program": "dft", "known_error": "In our tests on ten faces, ionisation energies were on average 0.4 eV off in HSE06 and 0.8 in r²SCAN, and up to 1.1 and 1.7 too low (MgO), and seven faces' affinities 0.3 and 0.4 eV off on average, and up to 0.9 and 1.2; the surface energy is untested. No slab in those tests had a U."}, "notes": ["The slab has no spin, so any moment that Co would take up at the face is left out.", "The band edges are the crystal's own, and leave out the face's states in the gap.", "The cut leaves half of one plane on each side, and a face that ends in a whole plane can have very different values.", "The cut breaks 12.1 La–O (2.52 to 2.70 Å), 12.1 Sr–O (2.61 to 2.70 Å) and 6.0 Co–O (1.90 Å) bonds per nm², for the two new faces together.", "With a U, the d or f electrons at a face may have several states, and no other was sought.", "The slab is bare and stoichiometric. A learned potential (PET-OMat) chose its cut and starting positions, from which r²SCAN+U relaxed it, with its middle held. A reconstruction may have been missed.", "The remaining notes are on the crystal's structure and ground state.", "In a compound of low-spin Fe, Co or Ni without moments, the gap in r²SCAN+U can be too wide as well as too narrow."], "caution": "Some of these results are doubtful; see the notes after them.", "structure": {"cell": {"a": 3.801, "c": 12.308}, "sites": [["Sr", "2a", 0, 0, 0], ["La", "2a", 0, 0, 0.2797], ["Co", "2a", 0, 0, 0.6352], ["O", "2a", 0, 0, 0.4755], ["O", "2a", 0, 0, 0.7988], ["O", "4b", 0, 0.5, 0.1455]], "relaxed_in": "r²SCAN+U (U = 2.3 eV on Co)", "starting_structure": "a calculated one from the Materials Project", "slab": {"atoms": 42, "thickness_A": 16.1, "surface_cell": {"a": 5.38, "b": 6.72, "gamma": 113.6}}}, "values": {"surface_energy_J_per_m2": 1.35, "ionisation_energy_eV": 5.63, "electron_affinity_eV": 4.18, "ionisation_energy_hse06_eV": 6.43, "electron_affinity_hse06_eV": 3.7, "gap_at_face_eV": 0.97, "filled_surface_states_above_valence_top_eV": 0.48, "tensile_surface_stress_averaged_over_directions_N_per_m": 0.5, "outer_atoms_move_out_from_slab_middle_A": {"O": -0.25}}, "ground_state": {"method": "r²SCAN+U", "program": "dft", "energy_above_hull_meV_per_atom": 6, "magnetic_order": "none"}, "notes_on_the_results": {"notes": ["The band edges in HSE06 rest on its gap for the crystal, of 2.72 eV. If this gap lies between the filled and the empty d levels of Co, HSE06 may overstate it, since in pyrite it sets such levels over 1 eV farther apart than GW does (Zhang and Jiang, 2021, Front. Chem. 9, 747972).", "The surface stress isn't converged with thickness: a thinner slab gives 0.3 N/m.", "The remaining notes are on the crystal's structure and ground state.", "The crystal lies 6 meV per atom above another structure of this formula, one from our own calculations in space group C2/m."]}, "run_times": {"this_property": ["The learned potential PET-OMat, first guess at the structure, which DFT may not use (7 atoms): 12 s on 4 vCPUs (AMD EPYC).", "The learned potential PET-OMat, screening and relaxations of candidate slabs, 5 runs (at most 128 atoms): from 45 s (1 face) to 5.8 min (13 faces) on 16 vCPUs (AMD EPYC), summing to 11 min.", "r²SCAN+U single point, 16 runs: from 14 s (7 atoms, 144 k-points) to 4.3 min (7 atoms, 2,673 k-points) on 4 vCPUs (Intel Xeon), summing to 22 min.", "r²SCAN+U single point, 22 runs: from 23 s (42 atoms, 18 k-points, cell with vacuum) to 12 min (112 atoms, 54 k-points, cell with vacuum) on 16 vCPUs, summing to 64 min.", "r²SCAN+U relaxation in a fixed cell, 8 runs (cell with vacuum): from 22 s (42 atoms, 9 k-points, 5 steps) to 9.0 min (112 atoms, 12 k-points, 8 steps) on 16 vCPUs, summing to 30 min.", "r²SCAN+U single point with band energies, 3 runs (cell with vacuum): from 56 s (42 atoms, 12 k-points, bands at 29 k-points) to 27 min (112 atoms, 54 k-points, bands at 17 k-points) on 16 vCPUs, summing to 33 min.", "r²SCAN+U single point with band energies, 2 runs (7 atoms, bands at 1 k-point): 8 s (72 k-points) and 9 s (147 k-points) on 4 vCPUs (Intel Xeon).", "HSE06 single point with band energies (7 atoms, 147 k-points, bands at 4 k-points): 15 s on 16 vCPUs (Intel Xeon).", "HSE06 single point, 3 runs (cell with vacuum): from 67 s (28 atoms, 6 k-points) to 6.8 min (70 atoms, 6 k-points) on 16 vCPUs (Intel Xeon), summing to 14 min.", "Together these used 42 vCPU-hours.", "These runs were for 8 cuts of its faces together."]}}